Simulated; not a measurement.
{"formula": "Pd2MnIn", "space_group": "P4/mmm", "property": "optical response and colour of a metal", "method": {"name": "r²SCAN", "program": "dft", "known_error": "In our tests on 21 metals, its reflectance near 633 nm missed the measured one by 4 percentage points in the median, but by 19 to 28 in copper, TiN and AuAl₂, and in an earlier test by 38 in VN."}, "notes": ["The spectrum is that of independent particles, without local fields or spin–orbit coupling. The free electrons' damping isn't calculated, but taken as 0.1 eV. The transitions between bands are smeared by 0.1 eV, and their lifetimes, which would smooth peaks and dips, are left out.", "A reflectance is a flat surface's at normal incidence, and the colour is that of its mirror reflection in daylight. They and ε are means over polarisations. The film is free-standing and has that mean ε, and the sunlight is AM1.5G. The sphere is far smaller than the wavelength, and a value for a range is a mean over photon energy. The dip is the lowest clear local minimum from 390 to 750 nm, and its place is only rough.", "These are the figures of the magnetic order that is given, and can change much with that order. The plasma energy and colour can be far off if the moments are false.", "The lowest plasmon is taken as the first energy at which ε₁ rises through zero with an ε₂ under 2, or under 5 if that zero is sharp. The strongest peak of energy loss can lie far higher. Over 8 eV ε₁ often grazes zero, so the plasmon can be many eV wide, and another zero could have counted. Its energy hasn't been tested against measurement.", "The remaining notes are on the crystal's structure and ground state.", "r²SCAN can give a metal moments that are too large, or that the real one lacks, and can choose the wrong order."], "values": {"unscreened_plasma_energy_of_free_electrons_eV": 5.82, "least_unscreened_plasma_energy_over_polarisations_eV": 5.04, "polarisation_of_plasmon_and_onset": "across c", "lowest_plasmon_eV": 11.86, "interband_onset_eV": null, "reflectance_percent": {"450 nm": 51, "550 nm": 48, "633 nm": 46, "650 nm": 48}, "permittivity_at_633_nm": {"ε1": -2.0, "ε2": 10}, "dip_in_reflectance": {"wavelength_nm": 610, "reflectance_percent": 45}, "interband_ε2": {"0.5 eV": 75, "0.75 eV": 40, "1 eV": 18, "1.25 eV": 12, "1.5 eV": 8.7, "2 eV": 10, "3 eV": 9.3, "5 eV": 7.8}, "plasmonic_quality_−ε1/ε2_at_633_nm": 0.19, "colour_CIELAB": {"L*": 75, "a*": -1, "b*": -3, "C*": 3}, "sunlight_absorbed_by_an_opaque_piece_percent": 35, "daylight_through_a_10_nm_film_percent": 34, "width_of_hyperbolic_range_eV": 0.0, "absorption_of_a_small_sphere_in_water_um2_per_um3": {"400 to 700 nm": 23, "700 to 1350 nm": 6.5}, "mean_interband_ε2_from_800_to_2500_nm": 27}, "structure": {"cell": {"a": 4.531, "c": 3.172}, "sites": [["Pd", "2e", 0, 0.5, 0.5], ["Mn", "1a", 0, 0, 0], ["In", "1c", 0.5, 0.5, 0]], "relaxed_in": "r²SCAN", "starting_structure": "a calculated one from the Open Quantum Materials Database"}, "ground_state": {"method": "r²SCAN", "program": "dft", "energy_above_hull_meV_per_atom": 25, "magnetic_order": "antiferromagnetic"}, "notes_on_the_results": {"notes": ["The free electrons' plasma energy is 5.82 eV (6.2 across c and 5.0 along c). The plasmon is given for light polarised across c, where the crystal conducts best. That polarisation's ε₁ first rises through zero at 2.00 eV, but with an ε₂ of 9.0 that is too damped to count as a plasmon. The lowest zero that is sharp, or has little loss, is the plasmon at 11.86 eV.", "Up to 8 eV, the mean ε₂ of the transitions between bands has local peaks of 13 at 2.4 eV and 7.8 at 5.0 eV. For light polarised across c, the ε₂ of the transitions between bands is already over 1 at 0.3 eV, the lowest energy that is looked at, so no onset is given. A clear window, in which it stays under 1 just above the plasmon, is looked for only where the plasmon lies under 5 eV.", "At 633 nm, by axis, ε is −0.76 + 8.4i across c and −4.5 + 14i along c. Depending on the polarisation, it reflects 41% across c and 56% along c, a contrast of 14 points by the unrounded values.", "Between 0.5 and 5 eV, a small sphere of it in water absorbs with its most prominent peak at 1.81 eV, where its cross-section for each volume is 23 μm² per μm³ and ε is −4.1 + 6.9i for the polarisation that absorbs most. By 5 eV that cross-section has risen further, to 57. The sphere's plasmon needs ε₁ near −3.5 and a small ε₂.", "From 7.28 eV to 7.74 eV, ε₁ is negative for one polarisation and positive for another, and that is the widest of several such stretches. But to count as hyperbolic it has to be larger in size than ε₂ in both, and no such range is 0.05 eV wide. Within that stretch it comes nearest at 7.44 eV, where ε is −0.24 + 3.8i across c and 0.15 + 3.5i along c.", "The remaining notes are on the crystal's structure and ground state.", "The crystal lies 25 meV per atom above another structure of this formula, one from the Materials Project in space group Fm-3m."]}, "run_times": {"this_property": ["r²SCAN single point with independent-particle optics (8 atoms, 640 k-points, 320-point k-mesh for the optics, 137 bands, k·p interpolation between the k-points, spin-polarised): 3.4 min on 4 vCPUs (Intel Xeon)."]}}